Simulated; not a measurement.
{"material": "rutile TiO₂ with 3 Te for Ti in 8 formula units, with its cations in a quasi-random order, stress-free", "wanted": "its energy against competing phases", "series": ["rutile TiO₂ with 3 M for Ti in 8 formula units, with its cations in a quasi-random order, stress-free: M changes", "rutile TiO₂ with n times 1 Te for Ti, with its cations in a quasi-random order, stress-free: the share changes"], "method": "Plane-wave PAW DFT in VASP 6.6.1 (a patched build, r10 and r13), at 0 K and without spin, in a neutral periodic cell, Ti₅Te₃O₁₆. It has a cutoff of 600 eV, mostly the GW potentials, a correction for Pulay stress, and 16 k-points, moved a quarter of a step off Γ. Its cations' order is the one in that cell whose pair correlations are nearest to a random alloy's. The learned potential PET-MAD searched for distortions from 34 shaken starts, and PBEsol relaxed its lowest 3 minima and went on from the lowest. As the cell repeats, its added Te atoms form endless rows of sites under 4.7 Å apart. Each functional relaxed the atoms and the lattice itself, and went on downhill wherever a vibration at Γ was unstable, alone or with a strain, whose stiffness was taken from the learned potential. So only distortions with this cell's period were tried. Each other phase has its own search and relaxations, in a cell and on a k-mesh of its own. The α-PbO₂-type and brookite cells had no test of their vibrations in DFT. Since the functionals then had different forms of the α-PbO₂-type cell, PBEsol relaxed another functional's form too. That gave no minimum of this phase over 0.5 meV per formula unit below the one that each functional already had, which may be such a form itself. HSE06's energies are for the r²SCAN+rVV10 structures, as PBEsol's on a fine k-mesh plus the hybrid's change from it on a coarse one.", "definitions": "A formula unit is that of the undoped host, TiO₂, with its share of any added or missing atoms. Energies have no zero-point or thermal part, and no surfaces. A cell's framework is the bonds of the cations on Ti's sites, up to 1.3 times each one's mean length. The cell counts as its phase while it keeps most of the ideal framework's bonds, gains few others, and keeps roughly its shape, so it may be tilted, distorted, or rebuilt around a dopant. Coordinations are Hoppe's effective ones.", "known_errors": ["Against measurements, where the first method is judged by marks that were set beforehand.", "The enthalpy from undoped rutile to anatase, brookite and α-PbO₂-type TiO₂, in r²SCAN+rVV10, PBEsol, the LDA and HSE06: 3 changes are off by 169%, 287%, 240% and 305% of their mean size (mark 50%); the sign is right in 0, 0, 0 and 0 of 3 (mark 100%). That misses.", "Every method here puts undoped anatase, brookite and α-PbO₂-type TiO₂ below rutile, though all three are measured to lie above it.", "In four cases, finer k-meshes moved these energies by up to 1.5 meV per formula unit (6% of that difference), and HSE06's by up to 4 meV (1% of that one).", "A doped cell is one arrangement, and not an average over them. So the arrangement, and the cell's shape, can decide the sign of a change, and of a trend with the share.", "The learned potential slightly favours polar forms. Of the first 135 cells that were searched again from another seed, two ended lower, by 1 and 4 meV per formula unit. "], "doubts": ["Some of these results are doubtful; see the notes after them."], "the anatase phase's energy over the rutile one's, in meV per formula unit": {"r²SCAN+rVV10": -37.8, "PBEsol": -33.5, "LDA": -17.1, "HSE06": -74.4, "methods_agree_on_the_sign": "yes"}, "the α-PbO₂-type phase's energy over the rutile one's, in meV per formula unit": {"r²SCAN+rVV10": -64.1, "PBEsol": -13.6, "LDA": -17.1, "HSE06": -47.7, "methods_agree_on_the_sign": "yes"}, "the brookite phase's energy over the rutile one's, in meV per formula unit": {"r²SCAN+rVV10": -112.8, "PBEsol": -73.2, "LDA": -64.9, "HSE06": -133.8, "methods_agree_on_the_sign": "yes"}, "changes": {"from": "rutile TiO₂, stress-free", "the anatase phase's energy over the rutile one's, in meV per formula unit": {"r²SCAN+rVV10": -33.5, "PBEsol": 29.3, "LDA": 17.5, "HSE06": 16.9, "methods_agree_on_the_sign": "no"}, "the α-PbO₂-type phase's energy over the rutile one's, in meV per formula unit": {"r²SCAN+rVV10": -37.5, "PBEsol": 8.8, "LDA": 11.4, "HSE06": -41.5, "methods_agree_on_the_sign": "no"}, "the brookite phase's energy over the rutile one's, in meV per formula unit": {"r²SCAN+rVV10": -97.1, "PBEsol": -31.9, "LDA": -33.5, "HSE06": -93.0, "methods_agree_on_the_sign": "yes"}}, "each_phase_in_r²SCAN+rVV10": {"rutile": {"space_group": "C2", "a_b_c_A": [4.839, 4.839, 3.117], "volume_per_formula_unit_A3": 36.42, "mean_bond_A_and_coordination": {"Ti": [1.937, 5.2], "Te": [1.992, 3.9]}, "framework's_bonds": {"ideal": 48, "lost": 4, "new": 0}, "largest_shift_from_an_ideal_site_A": 0.48, "HSE06_gap_eV": 3.03}, "anatase": {"space_group": "P1", "a_b_c_A": [3.827, 3.645, 11.23], "volume_per_formula_unit_A3": 38.41, "mean_bond_A_and_coordination": {"Te": [1.965, 3.5], "Ti": [1.9, 4.8]}, "framework's_bonds": {"ideal": 48, "lost": 7, "new": 1}, "largest_shift_from_an_ideal_site_A": 1.59, "HSE06_gap_eV": 3.88}, "α-PbO₂-type": {"space_group": "P1", "a_b_c_A": [5.515, 5.45, 4.895], "volume_per_formula_unit_A3": 36.43, "mean_bond_A_and_coordination": {"Te": [1.953, 3.5], "Ti": [1.915, 5.0]}, "framework's_bonds": {"ideal": 48, "lost": 10, "new": 2}, "largest_shift_from_an_ideal_site_A": 1.1, "HSE06_gap_eV": 3.62}, "brookite": {"space_group": "P1", "a_b_c_A": [10.496, 5.432, 5.3], "volume_per_formula_unit_A3": 37.72, "mean_bond_A_and_coordination": {"Ti": [1.942, 5.6], "Te": [1.939, 3.5]}, "framework's_bonds": {"ideal": 48, "lost": 6, "new": 0}, "largest_shift_from_an_ideal_site_A": 1.15, "HSE06_gap_eV": 3.94}}, "notes_on_the_results": {"doubts": ["The anatase cell is partly rebuilt, since its framework has 1 bond that the ideal phase lacks.", "The α-PbO₂-type cell is partly rebuilt, since its framework has 2 bonds that the ideal phase lacks."]}, "run_times": ["a search with the learned potential PET-MAD, 4 runs (24 atoms): 98 to 337 s each on 16 vCPUs (AMD EPYC).", "PBEsol relaxation in VASP, 12 runs (24 atoms): 102 to 770 s each on 16 vCPUs (AMD EPYC, Intel Xeon).", "PBEsol forces on displaced atoms in VASP, 12 runs (24 atoms): 872 to 1,488 s each on 16 vCPUs (AMD EPYC, Intel Xeon).", "r²SCAN+rVV10 relaxation in VASP, 5 runs (24 atoms): 437 to 1,254 s each on 16 vCPUs (AMD EPYC, Intel Xeon).", "PBEsol permittivity and Born charges by perturbation theory in VASP, 3 runs (24 atoms): 576 to 1,229 s each on 16 vCPUs (AMD EPYC, Intel Xeon).", "r²SCAN+rVV10 forces on displaced atoms in VASP, 16 runs (24 atoms): 479 to 1,110 s each on 16 vCPUs (AMD EPYC, Intel Xeon).", "LDA relaxation in VASP, 4 runs (24 atoms): 139 to 667 s each on 16 vCPUs (AMD EPYC).", "LDA forces on displaced atoms in VASP, 8 runs (24 atoms): 91 to 775 s each on 16 vCPUs (AMD EPYC, Intel Xeon).", "r²SCAN+rVV10 relaxation under constant forces in VASP (24 atoms): 1,252 s on 16 vCPUs (Intel Xeon).", "r²SCAN+rVV10 levels on a fine mesh in VASP (24 atoms): 572 s on 16 vCPUs (AMD EPYC).", "PBEsol relaxation under constant forces in VASP (24 atoms): 291 s on 16 vCPUs (AMD EPYC).", "PBEsol levels on a fine mesh in VASP, 5 runs (24 atoms): 191 to 310 s each on 16 vCPUs (AMD EPYC, Intel Xeon).", "LDA permittivity and Born charges by perturbation theory in VASP (24 atoms): 1,278 s on 16 vCPUs (AMD EPYC).", "LDA relaxation under constant forces in VASP (24 atoms): 301 s on 16 vCPUs (AMD EPYC).", "LDA levels on a fine mesh in VASP (24 atoms): 369 s on 16 vCPUs (AMD EPYC).", "HSE06 single point in VASP, 4 runs (24 atoms): 909 to 1,230 s each on 32 vCPUs (AMD EPYC).", "dielectric-dependent hybrid single point in VASP (24 atoms): 858 s on 32 vCPUs (Intel Xeon)."]}